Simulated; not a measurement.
{"formula": "C12H12F4O8Zn", "space_group": "P-1", "property": "orbital make-up of the electronic states", "method": {"name": "r²SCAN+rVV10, with Löwdin's projections of the states", "program": "our DFT code", "known_error": "In our tests on 61 crystals, our DFT code and VASP agreed within 0.05 eV on a centre and 1 point on a share nine times in ten, but another choice of orbitals often changes a share by 10 to 60% of itself, and typically moves a centre by 0.1 eV, or by 0.3 for an early metal's d and 0.7 for a metal's p."}, "notes": ["Our DFT code projects the states on free atoms' orbitals, made orthogonal by Löwdin's method, and our own script averages over energy, so counts and shares are approximate.", "A shell's centre is the mean energy of the middle 80% of its filled states, over all its element's atoms, and its marks are the means around their 10% and 90% points. Its count includes its share of the bonds, so a formally empty shell has one too.", "What a shell has below the lowest energy that is counted, as in the 2s bands of N, O and F, is left out, so its count can be short.", "In our tests against measurement (in arXiv:1505.05245 and arXiv:2007.11150), r²SCAN put the d states of Zn and Cd 1.6 to 3.2 eV too high.", "Energies are from the valence-band top, and states are counted down to −12 eV, or −17 for Zn 3d. A shell may have gaps between its marks, so its centre is a mean and needn't be a level. Weight in a distant band can pull a mark far out, and the centre too.", "The shares of the highest filled and the lowest empty state are means over any states that are degenerate with them. Those within 0.3 eV can differ, since a flatter band nearby can outweigh that state.", "The rest of the states lies in shells that aren't named, such as most elements' outer s, or in no orbital, as between the atoms. Most metals' empty p shells aren't projected on, so their neighbours' counts and shares take in part of that weight.", "The remaining notes are on the crystal's structure and ground state.", "The gap in r²SCAN+rVV10 is typically 20 to 30% too narrow, by our tests."], "values": {"filled_shells": {"Zn 3d": {"electrons_per_atom": 10.0, "centre_eV": -4.09, "lower_mark_eV": -5.5, "upper_mark_eV": -2.2}, "H 1s": {"electrons_per_atom": 0.6, "centre_eV": -5.36, "lower_mark_eV": -9.8, "upper_mark_eV": -1.5}, "C 2p": {"electrons_per_atom": 2.4, "centre_eV": -5.31, "lower_mark_eV": -9.0, "upper_mark_eV": -1.0}, "O 2p": {"electrons_per_atom": 4.7, "centre_eV": -3.67, "lower_mark_eV": -7.8, "upper_mark_eV": -0.8}, "F 2p": {"electrons_per_atom": 5.2, "centre_eV": -5.9, "lower_mark_eV": -9.1, "upper_mark_eV": -3.2}}, "shares_within_0.3_eV_of_the_valence_band_top_percent": {"C 2p": 65, "F 2p": 22, "O 2p": 11, "Zn 3d": 1, "the rest": 2}, "shares_within_0.3_eV_of_the_conduction_band_bottom_percent": {"C 2p": 73, "O 2p": 19, "F 2p": 3, "the rest": 4}, "shares_of_the_highest_filled_state_percent": {"C 2p": 67, "F 2p": 23, "O 2p": 8, "the rest": 2}, "shares_of_the_lowest_empty_state_percent": {"C 2p": 74, "O 2p": 18, "F 2p": 3, "H 1s": 1, "the rest": 4}}, "structure": {"cell": {"a": 4.99, "b": 8.788, "c": 9.176, "alpha": 116.73, "beta": 97.67, "gamma": 93.47}, "sites": [["Zn", "1a", 0, 0, 0], ["H", "2i", 0.0239, 0.2919, 0.7872], ["H", "2i", 0.1002, 0.0764, 0.6997], ["H", "2i", 0.0939, 0.2974, 0.043], ["H", "2i", 0.3904, 0.7977, 0.1329], ["H", "2i", 0.3979, 0.9267, 0.3489], ["H", "2i", 0.4829, 0.0779, 0.1873], ["C", "2i", 0.0056, 0.1718, 0.7955], ["C", "2i", 0.1961, 0.6723, 0.7674], ["C", "2i", 0.2906, 0.8941, 0.2245], ["C", "2i", 0.3505, 0.583, 0.6289], ["C", "2i", 0.3704, 0.6362, 0.5087], ["C", "2i", 0.4835, 0.4443, 0.6169], ["O", "2i", 0.0459, 0.5819, 0.8042], ["O", "2i", 0.1554, 0.197, 0.9521], ["O", "2i", 0.2333, 0.8362, 0.8364], ["O", "2i", 0.2976, 0.0452, 0.2013], ["F", "2i", 0.2401, 0.7651, 0.5091], ["F", "2i", 0.4839, 0.3909, 0.7318]], "relaxed_in": "r²SCAN+rVV10", "starting_structure": "a measured one from the Crystallography Open Database"}, "ground_state": {"method": "r²SCAN+rVV10", "program": "our DFT code", "energy_above_hull_meV_per_atom": 269, "magnetic_order": "none"}, "notes_on_the_results": {"notes": ["The remaining notes are on the crystal's structure and ground state.", "Its volume ends 6% smaller than in the measured structure from which it began. The calculation leaves out thermal and zero-point expansion."]}, "run_times": {"this_property": ["Our DFT code, r²SCAN+rVV10 single point with density of states (37 atoms, 60 k-points, 588-point k-mesh for the density of states): 92 s on 16 vCPUs (AMD EPYC)."]}}